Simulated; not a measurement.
{"formula": "ZnMoF6", "space_group": "C2/m", "property": "infrared spectrum", "method": {"name": "r²SCAN+U (U = 2.7 eV on Mo), from the harmonic vibrations at Γ and the Born charges, with those charges from Berry phases, and with the electronic permittivity in HSE06", "program": "dft", "known_error": "In our tests of r²SCAN on 200 measured infrared and Raman lines of 41 crystals, half of the frequencies were within 1.6% and nine in ten within 7%, soft ones worst, but no intensity was compared with a measurement; none of those tests was on a magnet."}, "notes": ["In our tests HSE06's electronic permittivity was 5% below the measured one in MnO, and 7 to 25% below PBEsol+U's in four oxides.", "By symmetry, the optical modes are 5Ag + 4Bg, seen in Raman spectra alone; and 5Au + 7Bu, seen in infrared spectra alone.", "Only a few kinds of bond are examined in naming a mode's motion, so it may also stretch others.", "The lines are at their harmonic, transverse frequencies, and a negative one is imaginary. Stability away from Γ wasn't calculated. Intensities are areas, averaged over directions and for a mole of the formula as it's written. A relative one has the largest as 100, and is null where symmetry forbids the line. Brackets give the direction of the field that is absorbed. Only the main shares of the kinetic energy are given.", "The remaining notes are on the crystal's structure and ground state.", "The gap in r²SCAN+U may be too narrow, but a U on Mo or W can also open a gap in a crystal that is really a metal.", "r²SCAN+U can choose the wrong magnetic order, or give one to a crystal that really has none.", "With a U, an order of the d orbitals can distort a crystal far more than it really does."], "caution": "Some of these results are doubtful; see the notes after them.", "structure": {"cell": {"a": 9.192, "b": 5.623, "c": 5.355, "beta": 124.73}, "sites": [["Zn", "2a", 0, 0, 0], ["Mo", "2d", 0, 0.5, 0.5], ["F", "4i", 0.248, 0, 0.1296], ["F", "8j", 0.0586, 0.2558, 0.3147]], "relaxed_in": "r²SCAN+U (U = 2.7 eV on Mo)", "starting_structure": "a calculated one from the Open Quantum Materials Database"}, "values": {"infrared_active_lines": 12, "strongest_line_cm-1": null, "as_calculated_for_the_unstable_structure": {"strongest_line_cm-1": 541, "its_intensity_km_per_mol": 792, "total_intensity_km_per_mol": 2836, "highest_polar_longitudinal_frequency_cm-1": 679, "lines": [{"frequency_cm-1": -36, "symmetry": "Bg", "relative_intensity": null, "raman_active": true, "kinetic_energy": "F 100%"}, {"frequency_cm-1": 115, "symmetry": "Bg", "relative_intensity": null, "raman_active": true, "kinetic_energy": "F 100%"}, {"frequency_cm-1": 144, "symmetry": "Au (∥ b)", "relative_intensity": 7, "raman_active": false, "kinetic_energy": "F 92%"}, {"frequency_cm-1": 146, "symmetry": "Bu (⊥ b)", "relative_intensity": 14, "raman_active": false, "kinetic_energy": "F 78%, Zn 21%"}, {"frequency_cm-1": 166, "symmetry": "Au (∥ b)", "relative_intensity": 16, "raman_active": false, "kinetic_energy": "F 57%, Zn 42%"}, {"frequency_cm-1": 182, "symmetry": "Bu (⊥ b)", "relative_intensity": 13, "raman_active": false, "kinetic_energy": "Zn 48%, F 41%"}, {"frequency_cm-1": 182, "symmetry": "Ag", "relative_intensity": null, "raman_active": true, "kinetic_energy": "F 100%"}, {"frequency_cm-1": 196, "symmetry": "Au (∥ b)", "relative_intensity": 7, "raman_active": false, "kinetic_energy": "F 87%"}, {"frequency_cm-1": 206, "symmetry": "Bu (⊥ b)", "relative_intensity": 6, "raman_active": false, "kinetic_energy": "F 42%, Zn 36%, Mo 22%"}, {"frequency_cm-1": 228, "symmetry": "Bg", "relative_intensity": null, "raman_active": true, "kinetic_energy": "F 100%"}, {"frequency_cm-1": 241, "symmetry": "Ag", "relative_intensity": null, "raman_active": true, "kinetic_energy": "F 100%"}, {"frequency_cm-1": 260, "symmetry": "Ag", "relative_intensity": null, "raman_active": true, "kinetic_energy": "F 100%"}, {"frequency_cm-1": 276, "symmetry": "Au (∥ b)", "relative_intensity": 0, "raman_active": false, "kinetic_energy": "F 46%, Mo 27%, Zn 26%", "motion": "stretches Zn–F"}, {"frequency_cm-1": 289, "symmetry": "Bu (⊥ b)", "relative_intensity": 9, "raman_active": false, "kinetic_energy": "F 56%, Mo 26%, Zn 18%"}, {"frequency_cm-1": 341, "symmetry": "Bu (⊥ b)", "relative_intensity": 7, "raman_active": false, "kinetic_energy": "F 43%, Mo 29%, Zn 28%", "motion": "stretches Zn–F"}, {"frequency_cm-1": 490, "symmetry": "Ag", "relative_intensity": null, "raman_active": true, "kinetic_energy": "F 100%", "motion": "stretches Mo–F and Zn–F"}, {"frequency_cm-1": 500, "symmetry": "Bg", "relative_intensity": null, "raman_active": true, "kinetic_energy": "F 100%", "motion": "stretches Mo–F and Zn–F"}, {"frequency_cm-1": 514, "symmetry": "Bu (⊥ b)", "relative_intensity": 84, "raman_active": false, "kinetic_energy": "F 79%, Mo 19%", "motion": "stretches Mo–F"}, {"frequency_cm-1": 541, "symmetry": "Au (∥ b)", "relative_intensity": 100, "raman_active": false, "kinetic_energy": "F 76%, Mo 24%", "motion": "stretches Mo–F"}, {"frequency_cm-1": 544, "symmetry": "Bu (⊥ b)", "relative_intensity": 93, "raman_active": false, "kinetic_energy": "F 78%, Mo 22%", "motion": "stretches Mo–F"}, {"frequency_cm-1": 658, "symmetry": "Ag", "relative_intensity": null, "raman_active": true, "kinetic_energy": "F 100%", "motion": "stretches Mo–F and Zn–F"}]}}, "ground_state": {"method": "r²SCAN+U", "program": "dft", "energy_above_hull_meV_per_atom": 0, "magnetic_order": "ferromagnetic", "kind_of_order_is_decided_in_this_method": false}, "notes_on_the_results": {"notes": ["The second strongest line, at 544 cm⁻¹, is 93% as strong as the strongest, so a small error could make them change places. No line or strength counts as a value, since the structure is unstable.", "The Born charges, as means over directions and each element's atoms, are 2.63 for Zn, 4.43 for Mo and −1.18 for F. A line's dipole needn't follow from the mean Born charges, since their principal values run from −2.44 to −0.54 for F.", "An imaginary frequency means that in r²SCAN+U the crystal would distort along that vibration. Moving the atoms along the vibration at 36i cm⁻¹ would lower the space group to P-1.", "The remaining notes are on the crystal's structure and ground state.", "The crystal's relaxation moved far from the starting structure.", "The crystal's relaxation began in space group Fm-3m with 8 atoms in the primitive cell, and didn't keep that symmetry.", "The magnetic order is undecided, since the lowest states are too close to rank with confidence.", "The gap depends on the order: in r²SCAN+U and on the same k-points, another state, with opposed spins and no net moment, has a gap that is 0.15 eV wider."]}, "run_times": {"this_property": ["r²SCAN+U finite-difference Γ-point phonons with their ground state (8 atoms, 5×5×5 k-mesh, spin-polarised): 3.0 min on 16 vCPUs (Intel Xeon).", "r²SCAN+U single point with Berry-phase polarisation, 5 runs (8 atoms, 6×6×6 k-mesh, spin-polarised): 19 to 39 s each on 4 vCPUs (Intel Xeon), summing to 2.5 min.", "r²SCAN+U single point with Berry-phase polarisation, 10 runs (8 atoms, 6×6×6 k-mesh, spin-polarised): 15 to 49 s each on 16 vCPUs, summing to 4.4 min.", "HSE06 single point (8 atoms, 48 k-points, spin-polarised): 50 s on 16 vCPUs (Intel Xeon).", "HSE06 DFPT permittivity and Born charges with their ground state (8 atoms, 48 k-points, further k-points of its own for the field's response, spin-polarised): 4.0 min on 16 vCPUs (Intel Xeon).", "Together these used 3.5 vCPU-hours."]}}